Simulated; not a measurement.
{"formula": "C6H5N3O2", "space_group": "P2_12_12_1", "property": "band gap", "method": {"name": "HSE06, without phonons or spin–orbit coupling, but for the values that name the coupling", "program": "dft", "known_error": ""}, "notes": ["HSE06's band edges were sought on its k-mesh, at points where the ground state's bands lie at or near their edges, and where its own levels pointed to a narrower gap. So a place that symmetry doesn't fix is usually taken from those bands, and is only rough.", "Coordinates of k are in the reciprocal axes of the conventional cell."], "values": {"band_gap_eV": 2.61, "gap_type": "indirect", "valence_top_at": "zone-boundary point k = (0.5, 0, 0)", "conduction_bottom_at": "Γ", "least_direct_gap_eV": 2.84, "least_direct_gap_at": "near k = (0.41, 0.2, 0)", "band_gap_with_spin_orbit_eV": 2.61}, "structure": {"cell": {"a": 3.898, "b": 6.847, "c": 22.744}, "sites": [["C", "4a", 0.0556, 0.1421, 0.1792], ["C", "4a", 0.1726, 0.3907, 0.4461], ["C", "4a", 0.176, 0.8368, 0.1502], ["C", "4a", 0.1614, 0.4368, 0.9616], ["C", "4a", 0.2253, 0.9763, 0.1952], ["C", "4a", 0.2089, 0.3025, 0.9165], ["H", "4a", 0.0338, 0.2835, 0.1995], ["H", "4a", 0.0225, 0.4118, 1.0018], ["H", "4a", 0.1501, 0.251, 0.4671], ["H", "4a", 0.1225, 0.0436, 0.7342], ["H", "4a", 0.1142, 0.156, 0.9099], ["O", "4a", -0.0065, 0.9187, 0.819], ["O", "4a", 0.2898, 0.4382, 0.5971], ["N", "4a", -0.0288, 0.9218, 0.1074], ["N", "4a", 0.0984, 0.608, 0.3749], ["N", "4a", 0.2027, 0.3468, 0.6429]], "relaxed_in": "r²SCAN+rVV10", "starting_structure": "a measured one from the Crystallography Open Database"}, "ground_state": {"method": "r²SCAN+rVV10", "program": "dft", "energy_above_hull_meV_per_atom": 511, "band_gap_eV": 2.02, "magnetic_order": "none"}, "notes_on_the_results": {"notes": ["Spin–orbit coupling doesn't change the gap in r²SCAN on this structure, and so is taken not to change HSE06's.", "The remaining notes are on the crystal's structure and ground state.", "Its volume ends 5% smaller than in the measured structure from which it began. The calculation leaves out thermal and zero-point expansion."]}, "run_times": {"this_property": ["HSE06 single point with band energies (64 atoms, 18 k-points, bands at 7 k-points): 42 s on 32 vCPUs (AMD EPYC).", "r²SCAN single point (64 atoms, 18 k-points): 21 s on 4 vCPUs (AMD EPYC).", "r²SCAN single point (64 atoms, 60 k-points): 41 s on 16 vCPUs (Intel Xeon).", "r²SCAN single point with band energies, 2 runs (64 atoms, 18 k-points): 25 s (bands at 34 k-points) and 56 s (bands at 60 k-points) on 16 vCPUs.", "r²SCAN+SOC single point with band energies (64 atoms, 18 k-points, with a search for the band edges over many further k-points): 2.5 min on 16 vCPUs (Intel Xeon).", "Together these used 97 vCPU-minutes.", "Of these, the runs added for a study of the band edges with spin–orbit coupling (methods run: r²SCAN, r²SCAN+SOC) used 75 vCPU-minutes.", "A calculation may also rest on runs that weren't added for it."]}}